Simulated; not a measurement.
{"formula": "U2Ga3Al", "space_group": "P6_3/mmc", "property": "Bader charges", "method": {"name": "r²SCAN, with Bader's analysis of the density", "program": "our DFT code", "known_error": "In our tests on over 100 crystals, our DFT code's and VASP's mean charges of an element differed by 0.01 e in the median, and by about 0.3 e at most, in perchlorates, where our DFT code's match a calculation with all the electrons."}, "notes": ["A Bader charge is not an oxidation state: in a salt it's usually smaller, and in an alloy it also counts how the atoms share the space.", "Our own script averages the atoms' charges, and gives any maximum of the density on a bond between two like atoms of a non-metal or metalloid to those atoms.", "Electrons between the atoms, as in an electride, count as an atom's unless the density has a maximum there.", "The values leave out spin–orbit coupling.", "The remaining notes are on the crystal's structure and ground state.", "A partly filled 5f shell has several states in r²SCAN, and a calculation can end in one that is up to 0.1 eV per atom above the lowest, with another gap and another ranking of the magnetic orders. In our tests, r²SCAN's volumes for metals with moments on uranium ran from 4% too small to 7% too large.", "DFT can miss strong correlation in the 5f bands of uranium, so the real states at the Fermi level may be quite different.", "r²SCAN can give a metal moments that are too large, or that the real one lacks, and can choose the wrong order."], "caution": "The crystal's structure or ground state is in some doubt; see the notes after the results.", "structure": {"cell": {"a": 5.681, "c": 8.201}, "sites": [["U", "4f", "1/3", "2/3", 0.0916], ["Ga", "6h", 0.8231, 0.6462, 0.25], ["Al", "2a", 0, 0, 0]], "relaxed_in": "r²SCAN", "starting_structure": "a calculated one from the Alexandria database"}, "values": {"mean_charges_e": {"U": 0.89, "Ga": -0.91, "Al": 0.94}, "mean_basin_volumes_Å3": {"U": 22.0, "Ga": 19.6, "Al": 11.9}}, "ground_state": {"method": "r²SCAN", "program": "our DFT code", "energy_above_hull_meV_per_atom": 19, "magnetic_order": "antiferromagnetic"}, "notes_on_the_results": {"notes": ["The remaining notes are on the crystal's structure and ground state.", "The ground state's moments on uranium are the spins alone, without the orbital moments that spin–orbit coupling brings. The real moments on uranium, and their order, may be quite different, and in many such metals they vanish."]}, "run_times": {"this_property": ["Our DFT code, r²SCAN single point with Bader charges (12 atoms, 486 k-points, spin-polarised): 50 s on 16 vCPUs (AMD EPYC)."]}}